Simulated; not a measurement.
{"material": "amorphous Zr₆₃Zn₃₇ oxide", "nominal_atomic_percent": {"O": 61.98, "Zn": 14.07, "Zr": 23.95}, "how_its_cells_were_made": "The learned potential PET-MAD-S 1.6 cooled 6 melts of about 100 atoms (starting temperature 3400 to 4000 K) at 76 to 89 K/ps, with its pressure corrected to DFT's, to 45% of their starting temperature, and then to 300 K in a few ps. VASP, in r²SCAN+rVV10 without spin, then relaxed each glass's atoms and volume at 0 K. Springs kept the hot anions from pairing. So fast a quench leaves more disorder than a real glass has, and the composition may really crystallise or unmix.", "cell": "Number 4 of 6. One cell's values scatter about the glass's.", "atoms_in_the_cell": {"O": 62, "Zn": 14, "Zr": 24}, "structure": {"method": "A learned potential's quench, last relaxed in r²SCAN+rVV10 by our DFT code.", "cubic_cell_side_angstrom": 10.688, "positions_angstrom": {"O": [[0.91, 9.25, 6.13], [2.08, 10.11, 3.66], [2.08, 5.62, 0.84], [5.41, 4.04, 7.32], [5.58, 7.23, 10.49], [3.44, 3.03, 0.26], [10.66, 0.14, 1.11], [4.98, 10.13, 10.09], [8.53, 9.94, 10.39], [8.45, 4.39, 10.33], [8.38, 1.5, 4.9], [8.28, 10.42, 2.86], [0.24, 8.41, 0.28], [10.32, 7.52, 8.08], [2.92, 8.1, 1.37], [9.44, 10.58, 7.83], [1.87, 6.3, 3.54], [2.98, 3.68, 6.42], [3.15, 3.94, 3.13], [3.46, 10.13, 6.77], [6.54, 10.0, 7.92], [3.11, 0.3, 1.17], [8.2, 4.26, 5.17], [5.62, 10.62, 3.38], [3.49, 1.44, 4.78], [5.84, 4.01, 0.1], [0.12, 5.19, 9.54], [3.62, 1.68, 8.54], [8.46, 2.51, 1.97], [4.72, 5.65, 1.79], [0.36, 2.39, 3.66], [0.21, 8.55, 2.79], [10.23, 5.67, 2.32], [7.52, 5.26, 2.54], [0.73, 1.53, 6.21], [5.71, 2.96, 3.63], [6.73, 9.02, 1.38], [0.81, 2.52, 9.14], [6.4, 2.02, 9.11], [2.83, 7.79, 9.13], [7.4, 6.99, 5.31], [8.13, 9.51, 5.74], [4.9, 7.16, 7.32], [8.31, 7.71, 2.95], [0.59, 3.38, 1.22], [1.4, 10.34, 9.12], [5.86, 1.48, 6.19], [10.19, 7.14, 5.27], [10.57, 4.66, 4.56], [5.98, 1.72, 1.38], [5.59, 7.58, 3.23], [3.39, 4.96, 9.09], [7.59, 7.75, 8.58], [8.46, 5.21, 7.95], [8.63, 2.52, 7.24], [5.63, 9.18, 5.46], [8.34, 7.26, 0.41], [9.12, 1.95, 9.93], [4.56, 5.26, 5.12], [0.09, 4.09, 7.02], [3.33, 8.14, 4.59], [2.14, 6.66, 6.51]], "Zn": [[0.73, 6.92, 1.46], [7.24, 4.26, 6.81], [3.22, 8.29, 7.25], [1.69, 2.75, 7.4], [8.99, 4.53, 1.46], [4.94, 0.42, 7.75], [5.08, 10.56, 1.37], [1.55, 0.03, 7.17], [1.01, 8.31, 9.16], [0.28, 6.01, 6.75], [10.31, 1.8, 1.95], [9.76, 8.83, 6.63], [1.59, 1.17, 4.46], [3.17, 0.35, 9.91]], "Zr": [[7.77, 0.66, 6.77], [9.04, 6.48, 9.35], [4.64, 2.98, 5.39], [6.66, 9.03, 9.95], [6.64, 8.03, 6.8], [1.69, 9.7, 1.65], [1.68, 4.01, 10.34], [8.83, 5.94, 4.16], [9.11, 9.04, 1.52], [4.68, 3.52, 1.83], [4.03, 10.13, 4.73], [3.61, 6.81, 10.65], [7.02, 8.99, 3.9], [3.92, 6.37, 3.62], [9.65, 3.58, 8.72], [7.2, 1.51, 3.25], [3.7, 5.52, 7.03], [10.14, 0.28, 9.64], [4.76, 3.24, 9.18], [1.22, 8.1, 4.54], [9.87, 2.97, 5.45], [6.61, 6.8, 1.63], [1.13, 4.38, 3.0], [7.33, 2.59, 0.07]]}}, "density": {"method": "The volume that VASP's r²SCAN+rVV10 gave after the learned potential's quench.", "known_error": "It was 4% from the measured density (root mean square) in 45 oxide glasses and dense films.", "g_per_cm3": 5.57}, "thermal_conductivity": {"method": "Calculated by the harmonic theory of Allen and Feldman, in r²SCAN+rVV10 without spin, by our plane-wave PAW DFT code. That relaxed the cell's atoms again at its volume, to 0.003 eV/Å, and found its force constants by perturbation theory, at 500 eV and Γ. They were interpolated to 4×4×4 wavevectors, with the long-ranged forces of the Born charges. A mode's diffusivity sums its couplings to the others by the heat flux, and we gave that sum's delta function a Gaussian's standard deviation of 1.1 meV, which is four spacings of the lower half of the modes. The modes have Bose–Einstein statistics, and the structure is frozen at every temperature. Anharmonicity, the long free paths of sound waves, any electrons' heat and a film's interfaces are left out.", "known_error": "It usually reads low, and it failed its check on films. For about 55 bulk oxide glasses at room temperature, it gave a median 0.8 of the measured value, and 0.65 to 1.1 for eight in ten. About a quarter of those were measured as diffusivities, which we multiplied by our own heat capacities. For 19 oxide and nitride films the median was 0.8 too, but that range was 0.5 to 1.6, and it predicted the changes between one laboratory's films no better than assuming none. In–Zn and In–Ga–Zn oxides read 0.45 to 0.75, and no oxide of Hf or Zr could be checked. Other temperatures are nearly unchecked, and the cold values can be much lower still, as Si₃N₄'s was at 100 K.", "at_300_k_w_per_m_k": 0.986, "along_x_y_and_z_at_300_k_w_per_m_k": [1.02, 0.953, 0.984], "by_temperature_w_per_m_k": {"100 K": 0.503, "150 K": 0.697, "200 K": 0.831, "250 K": 0.923, "300 K": 0.986, "400 K": 1.06, "500 K": 1.11, "600 K": 1.13}}, "dielectric_response": {"method": "Perturbation theory in r²SCAN+rVV10 by our DFT code, on a shifted 2×2×2 mesh, with the ions' part from the harmonic modes at Γ. One soft mode can dominate that part in a cell.", "known_error": "These weren't themselves checked against measurements. In 356 oxide cells both constants were a median 2% above those of a method in VASP, whose static constant erred by about 25% against measured oxides. That one was 1.6 to 1.8 times too high for five of nine films with much La or Zr, and only 0.4 to 0.6 of the four highest measured constants, those of Nb₂O₅, SrTa₂O₆, LaLuO₃ and a bismuth borate.", "electronic_dielectric_constant": 4.52, "static_dielectric_constant": 20.8, "mean_born_charges_e": {"O": -2.48, "Zn": 2.23, "Zr": 5.09}}, "run_times": ["r²SCAN+rVV10 relaxation, perturbation theory with a field and Allen–Feldman sums in our DFT code (100 atoms): 543 s on 16 vCPUs (AMD EPYC)."]}